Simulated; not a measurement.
{"formula": "C16H12CdN2O8", "space_group": "P2/c", "property": "electric field gradients and quadrupole couplings", "method": {"name": "r²SCAN+rVV10", "program": "dft", "known_error": "In our tests on 74 crystals, 83 quadrupole couplings of various elements lay typically 10% from the measured ones, and within 25% four times in five, though small ones can be far off."}, "notes": ["The gradients are for atoms at rest. Vzz is the tensor's principal value of largest size. A coupling is the size of eQVzz/h, for the isotope's tabulated quadrupole moment Q (Stone, IAEA, INDC(NDS)-0833, 2021). A site's number counts its element's sites in the structure's order.", "Our tests had no ²H, and no ¹⁴N in a molecule. Where water or a CH₃, NH₃ or NH₄ group turns, a measured coupling is an average, and can be far smaller.", "The remaining notes are on the crystal's structure and ground state.", "The gap in r²SCAN+rVV10 is typically 20 to 30% too narrow, by our tests."], "caution": "Some of these results are doubtful; see the notes after them.", "structure": {"cell": {"a": 8.092, "b": 7.826, "c": 13.348, "beta": 104.84}, "sites": [["N", "4g", 0.3601, 0.1689, 0.0845], ["H", "4g", 0.1408, 0.312, 0.0322], ["H", "4g", 0.1862, 0.0343, 0.97], ["H", "4g", 0.2419, 0.2992, 0.3078], ["H", "4g", 0.2973, 0.4092, 0.5802], ["H", "4g", 0.3609, 0.0878, 0.5446], ["H", "4g", 0.4172, 0.0325, 0.3558], ["Cd", "2e", 0, 0.8015, 0.25], ["C", "4g", 0.1596, 0.0549, 0.617], ["C", "4g", 0.2674, 0.0111, 0.0474], ["C", "4g", 0.2766, 0.3195, 0.0686], ["C", "4g", 0.3521, 0.3726, 0.8448], ["C", "4g", 0.3653, 0.4702, 0.0942], ["C", "4g", 0.3776, 0.3073, 0.3434], ["C", "4g", 0.4582, 0.4651, 0.3644], ["C", "4g", 0.4714, 0.1598, 0.3691], ["O", "4g", 0.075, 0.1882, 0.5855], ["O", "4g", 0.1619, 0.0204, 0.2002], ["O", "4g", 0.1956, 0.3975, 0.8016], ["O", "4g", 0.4239, 0.2348, 0.8746]], "relaxed_in": "r²SCAN+rVV10", "starting_structure": "a measured one from the Crystallography Open Database"}, "values": {"sites": {"N": {"Vzz_1e21_V_per_m2": -1.95, "asymmetry": 0.18, "Vzz_axis": "at 86° to its shortest bond (to C)", "isotope": "14N", "quadrupole_coupling_size_MHz": 0.961, "highest_NQR_line_MHz": 0.765}, "H1": {"Vzz_1e21_V_per_m2": 2.66, "asymmetry": 0.1, "isotope": "2H", "quadrupole_coupling_size_MHz": 0.184, "highest_NQR_line_MHz": 0.142}, "H2": {"Vzz_1e21_V_per_m2": 2.72, "asymmetry": 0.1, "isotope": "2H", "quadrupole_coupling_size_MHz": 0.188, "highest_NQR_line_MHz": 0.145}, "H3": {"Vzz_1e21_V_per_m2": 2.83, "asymmetry": 0.02, "isotope": "2H", "quadrupole_coupling_size_MHz": 0.196, "highest_NQR_line_MHz": 0.148}, "H4": {"Vzz_1e21_V_per_m2": 2.77, "asymmetry": 0.04, "isotope": "2H", "quadrupole_coupling_size_MHz": 0.191, "highest_NQR_line_MHz": 0.145}, "H5": {"Vzz_1e21_V_per_m2": 2.54, "asymmetry": 0.11, "isotope": "2H", "quadrupole_coupling_size_MHz": 0.176, "highest_NQR_line_MHz": 0.137}, "H6": {"Vzz_1e21_V_per_m2": 2.52, "asymmetry": 0.08, "isotope": "2H", "quadrupole_coupling_size_MHz": 0.174, "highest_NQR_line_MHz": 0.134}, "Cd": {"Vzz_1e21_V_per_m2": 6.83, "asymmetry": 0.06}, "C1": {"Vzz_1e21_V_per_m2": 3.67, "asymmetry": 0.12}, "C2": {"Vzz_1e21_V_per_m2": 4.0, "asymmetry": 0.32}, "C3": {"Vzz_1e21_V_per_m2": -3.52, "asymmetry": 0.61}, "C4": {"Vzz_1e21_V_per_m2": 3.35, "asymmetry": 0.14}, "C5": {"Vzz_1e21_V_per_m2": 3.39, "asymmetry": 0.22}, "C6": {"Vzz_1e21_V_per_m2": 3.53, "asymmetry": 0.22}, "C7": {"Vzz_1e21_V_per_m2": 4.02, "asymmetry": 0.13}, "C8": {"Vzz_1e21_V_per_m2": -3.82, "asymmetry": 0.64}, "O1": {"Vzz_1e21_V_per_m2": -10.3, "asymmetry": 0.8, "isotope": "17O", "quadrupole_coupling_size_MHz": 6.38, "highest_NQR_line_MHz": 1.74}, "O2": {"Vzz_1e21_V_per_m2": -10.7, "asymmetry": 0.64, "isotope": "17O", "quadrupole_coupling_size_MHz": 6.63, "highest_NQR_line_MHz": 1.86}, "O3": {"Vzz_1e21_V_per_m2": -11.4, "asymmetry": 0.77, "isotope": "17O", "quadrupole_coupling_size_MHz": 7.04, "highest_NQR_line_MHz": 1.93}, "O4": {"Vzz_1e21_V_per_m2": -13.7, "asymmetry": 0.31, "isotope": "17O", "quadrupole_coupling_size_MHz": 8.46, "highest_NQR_line_MHz": 2.49}}}, "ground_state": {"method": "r²SCAN+rVV10", "program": "dft", "energy_above_hull_meV_per_atom": 219, "magnetic_order": "none"}, "notes_on_the_results": {"notes": ["By Löwdin's projections, N's p orbital along the axis of Vzz holds 1.35 electrons, and the two across it 1.21 each on average. These counts move charge from anions to cations, so they compare only between sites with like neighbours, and to about 0.03 electron. In our tests an imbalance of under 0.2 electron followed the gradient poorly.", "Where the asymmetry is near 1, Vzz's sign and axis say little.", "The remaining notes are on the crystal's structure and ground state.", "Its cell's c ends 7% shorter than in the measured structure from which it began. The calculation leaves out thermal and zero-point expansion."]}, "run_times": {"this_property": ["r²SCAN+rVV10 single point with electric field gradients (78 atoms, 48 k-points): 30 s on 16 vCPUs (AMD EPYC).", "r²SCAN+rVV10 single point (78 atoms, 48 k-points): 45 s on 16 vCPUs (AMD EPYC).", "Together these used 20 vCPU-minutes."]}}